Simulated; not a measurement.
{"formula": "SrCaTi2O6", "space_group": "Cmcm", "property": "phonon spectrum", "method": {"name": "harmonic phonons by finite displacements in r²SCAN", "program": "Our DFT code for the forces and phonopy 4.13 for the interpolation, with our own scripts for the force constants and sums", "known_error": "In our tests of r²SCAN, 11 of 136 crystals with a measured structure had an imaginary mode, and in 7 crystals whose lowest mode was at 20i to 73i cm⁻¹, VASP's lay within 9 cm⁻¹ of it."}, "notes": ["The force constants are from frozen waves at 6 distinct wavevectors, on a superlattice that is at least 10 Å across.", "The LO–TO splitting is from Born charges and ε∞ found by perturbation theory in our DFT code with r²SCAN.", "The zone's boundary is listed only where a wave doubles the cell.", "The dispersion's lines are in the reciprocal axes of the conventional cell, and run from Γ up to the wave that doubles the primitive cell. A point with * is interpolated, which is least sure for the lowest branches, and can make a real mode imaginary. At ζ = 0 the longitudinal modes have their shift for that direction.", "A negative frequency is an imaginary one.", "Wavevectors q are in the reciprocal axes of the conventional cell.", "The remaining notes are on the crystal's structure and ground state.", "The gap in r²SCAN is typically 20 to 30% too narrow, by our tests."], "caution": "Some of these results are doubtful; see the notes after them.", "values": {"has_imaginary_modes": true, "most_imaginary_frequency_cm-1": -112, "most_imaginary_at": "Γ", "highest_frequency_cm-1": 826, "optical_frequencies_at_gamma_cm-1": [-112, -71, 27, 39, 65, 92, 95, 115, 124, 130, 135, 135, 153, 162, 168, 177, 180, 182, 183, 202, 206, 208, 212, 228, 262, 271, 278, 297, 299, 300, 333, 336, 340, 347, 350, 419, 428, 439, 445, 450, 454, 458, 483, 483, 483, 484, 491, 491, 501, 506, 524, 528, 536, 553, 742, 792, 823], "frequencies_at_zone_boundary_cm-1": {"q = (0, 0, 1/2)": [-71, -71, 67, 67, 104, 104, 113, 113, 133, 133, 143, 143, 143, 143, 155, 155, 175, 175, 176, 176, 211, 211, 211, 211, 220, 220, 260, 260, 293, 293, 304, 304, 313, 313, 314, 314, 391, 391, 407, 407, 466, 466, 469, 469, 475, 475, 479, 479, 493, 493, 509, 509, 511, 511, 521, 521, 758, 758, 812, 812], "q = (1, 0, 0)": [-19, 48, 63, 77, 80, 94, 107, 112, 113, 117, 124, 129, 132, 132, 141, 152, 158, 170, 189, 197, 197, 198, 220, 254, 258, 280, 282, 288, 298, 298, 321, 325, 333, 335, 337, 339, 342, 344, 362, 362, 426, 456, 467, 468, 477, 489, 491, 496, 498, 498, 499, 504, 509, 509, 549, 561, 727, 765, 778, 800], "q = (1, 0, 1/2)": [42, 42, 105, 105, 107, 107, 115, 115, 118, 118, 125, 125, 133, 133, 147, 147, 215, 215, 235, 235, 245, 245, 247, 247, 270, 270, 282, 282, 296, 296, 307, 307, 337, 337, 345, 345, 374, 374, 381, 381, 413, 413, 426, 426, 463, 463, 489, 489, 510, 510, 511, 511, 529, 529, 543, 543, 761, 761, 790, 790], "q = (1/2, 1/2, 0)": [49, 71, 91, 97, 100, 115, 117, 124, 132, 136, 141, 145, 150, 168, 193, 201, 201, 211, 211, 219, 229, 232, 232, 244, 256, 261, 284, 284, 292, 300, 313, 316, 326, 331, 344, 347, 362, 367, 392, 402, 405, 417, 420, 424, 480, 488, 494, 500, 505, 506, 508, 510, 510, 514, 523, 529, 779, 784, 797, 801], "q = (1/2, 1/2, 1/2)": [89, 89, 96, 96, 112, 112, 124, 124, 133, 133, 142, 142, 185, 185, 206, 206, 216, 216, 232, 232, 236, 236, 252, 252, 293, 293, 296, 296, 313, 313, 316, 316, 318, 318, 329, 329, 382, 382, 384, 384, 390, 390, 394, 394, 495, 495, 498, 498, 502, 502, 506, 506, 516, 516, 519, 519, 798, 798, 798, 798]}, "dispersion_cm-1": {"(ζ, 0, 0)": {"ζ = 0": [-71, 0, 0, 0, 27, 39, 65, 92, 95, 115, 124, 127, 130, 135, 153, 162, 168, 177, 179, 182, 183, 202, 206, 208, 212, 228, 262, 270, 278, 297, 299, 299, 333, 336, 340, 347, 350, 419, 419, 439, 445, 450, 454, 458, 474, 483, 483, 483, 484, 491, 493, 501, 506, 528, 536, 553, 742, 750, 792, 823], "ζ = 1/2*": [31, 53, 88, 99, 107, 115, 116, 118, 123, 127, 137, 145, 150, 151, 162, 176, 180, 187, 196, 208, 208, 217, 246, 247, 255, 266, 274, 275, 291, 291, 300, 315, 315, 317, 348, 348, 350, 381, 392, 406, 409, 421, 466, 473, 474, 474, 491, 499, 501, 506, 509, 510, 518, 531, 538, 548, 762, 764, 790, 822], "ζ = 1": [-19, 48, 63, 77, 80, 94, 107, 112, 113, 117, 124, 129, 132, 132, 141, 152, 158, 170, 189, 197, 197, 198, 220, 254, 258, 280, 282, 288, 298, 298, 321, 325, 333, 335, 337, 339, 342, 344, 362, 362, 426, 456, 467, 468, 477, 489, 491, 496, 498, 498, 499, 504, 509, 509, 549, 561, 727, 765, 778, 800]}, "(0, ζ, 0)": {"ζ = 0": [-112, -71, 0, 0, 0, 27, 39, 92, 95, 115, 124, 130, 132, 135, 153, 162, 168, 177, 180, 182, 183, 200, 206, 208, 212, 228, 262, 271, 278, 296, 299, 300, 333, 335, 340, 347, 350, 419, 428, 439, 445, 450, 454, 458, 479, 483, 483, 483, 484, 491, 491, 501, 506, 524, 528, 553, 742, 787, 792, 823], "ζ = 1/2*": [-73, 17, 60, 89, 93, 99, 104, 113, 115, 118, 122, 127, 149, 156, 159, 171, 182, 184, 195, 207, 211, 214, 220, 254, 256, 256, 267, 272, 288, 298, 304, 307, 317, 324, 334, 337, 364, 370, 392, 402, 414, 421, 464, 465, 465, 469, 469, 481, 495, 502, 503, 505, 513, 517, 529, 534, 762, 776, 789, 806], "ζ = 1": [-19, 48, 63, 77, 80, 94, 107, 112, 113, 117, 124, 129, 132, 132, 141, 152, 158, 170, 189, 197, 197, 198, 220, 254, 258, 280, 282, 288, 298, 298, 321, 325, 333, 335, 337, 339, 342, 344, 362, 362, 426, 456, 467, 468, 477, 489, 491, 496, 498, 498, 499, 504, 509, 509, 549, 561, 727, 765, 778, 800]}, "(0, 0, ζ)": {"ζ = 0": [-112, 0, 0, 0, 27, 39, 65, 89, 95, 115, 118, 130, 135, 135, 153, 162, 168, 177, 180, 181, 183, 202, 206, 208, 212, 228, 262, 271, 278, 297, 299, 300, 333, 336, 340, 347, 350, 411, 428, 439, 445, 450, 454, 458, 475, 483, 483, 483, 484, 491, 491, 501, 506, 524, 536, 553, 742, 764, 792, 823], "ζ = 1/4*": [-98, -39, 43, 55, 82, 89, 89, 89, 108, 132, 134, 138, 142, 148, 151, 163, 167, 177, 185, 186, 191, 195, 203, 209, 216, 233, 249, 257, 285, 286, 287, 299, 321, 323, 336, 365, 375, 394, 407, 432, 453, 454, 459, 466, 478, 479, 484, 485, 487, 488, 495, 505, 508, 521, 532, 538, 748, 763, 798, 822], "ζ = 1/2": [-71, -71, 67, 67, 104, 104, 113, 113, 133, 133, 143, 143, 143, 143, 155, 155, 175, 175, 176, 176, 211, 211, 211, 211, 220, 220, 260, 260, 293, 293, 304, 304, 313, 313, 314, 314, 391, 391, 407, 407, 466, 466, 469, 469, 475, 475, 479, 479, 493, 493, 509, 509, 511, 511, 521, 521, 758, 758, 812, 812]}}, "density_of_states": {"bin_width_cm-1": 50, "percent_of_modes": [1, 6, 13, 9, 12, 10, 8, 7, 6, 9, 12, 0, 0, 0, 0, 5, 2], "percent_imaginary": 0.5}, "mean_frequency_cm-1": null, "zero_point_energy_meV_per_atom": null, "vibrational_entropy_J_per_K_mol_atoms": null, "isochoric_heat_capacity_J_per_K_mol_atoms": null}, "structure": {"cell": {"a": 7.717, "b": 7.737, "c": 7.742}, "sites": [["Sr", "4c", 0, 0.0093, 0.25], ["Ca", "4c", 0, 0.5115, 0.25], ["Ti", "8d", 0.25, 0.25, 0], ["O", "8e", 0.2229, 0, 0], ["O", "8f", 0, 0.2815, 0.0389], ["O", "8g", 0.2105, 0.7424, 0.25]], "relaxed_in": "r²SCAN", "starting_structure": "a calculated one from the Materials Project"}, "ground_state": {"method": "r²SCAN", "program": "our DFT code", "energy_above_hull_meV_per_atom": 15, "magnetic_order": "none"}, "notes_on_the_results": {"notes": ["There are imaginary modes at 3 of the 6 wavevectors that were calculated. The lowest calculated mode is 112i cm⁻¹ at Γ. It has 52% of its kinetic energy on O and 41% on Ti, and moves the atoms mostly along a. O moves furthest. So the crystal would distort at 0 K, unless zero-point motion prevents it. Heat can make such a structure stable, which harmonic phonons can't show.", "The optical frequencies at Γ are without the shift of the longitudinal modes, which takes none above the highest.", "The sums over the modes don't count as values, since they need every mode to be real. With every imaginary mode, which is 0.5% of all, taken as a real one of the same size, the sums over the zone give a mean frequency of 329 cm⁻¹, a zero-point energy of 61.1 meV per atom, and at 298 K an entropy of 21.0 and a heat capacity of 19.8 J/(K·mol of atoms). The lowest gap in the spectrum runs from 561 to 727 cm⁻¹."]}, "run_times": {"this_property": ["Our DFT code, r²SCAN single point (20 atoms, 128 k-points): 23 s on 4 vCPUs (Intel Xeon).", "Our DFT code, r²SCAN single point, 82 runs: from 10 s (20 atoms, 128 k-points) to 77 s (40 atoms, 64 k-points) on 16 vCPUs, summing to 54 min.", "Our DFT code, r²SCAN DFPT permittivity and Born charges with their ground state (20 atoms, 72 k-points, further k-points of its own for the field's response): 29 s on 16 vCPUs (Intel Xeon).", "phonopy, phonon spectrum and thermal properties from given force constants (20 atoms): 5 s on 4 vCPUs (AMD EPYC).", "phonopy, phonon density of states from given force constants (20 atoms): 3 s on 4 vCPUs (AMD EPYC).", "phonopy, phonon dispersion from given force constants (20 atoms): 2 s on 4 vCPUs (AMD EPYC).", "Together these used 15 vCPU-hours."]}}